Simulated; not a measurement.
{"molecule": "RuF2(CO)", "what": "How carbonyldifluororuthenium ionises, takes up an electron and breaks into ions, in the gas", "formula": "CF2ORu", "ligands": {"CO": "carbonyl"}, "about": "Each species is calculated as one molecule in vacuum, in its lowest form found. Molecules are chosen to fill series, and some have never been made.", "series": ["The ions of Ru(CO)X2, in the gas", "The ions of RuFₙ(CO), in the gas", "The ions of RuF2(CO)ₙ, in the gas", "Ions by the loss of X from Ru(CO)X2, in the gas", "Ions by the loss of F from RuF2(CO)ₙ, in the gas", "Ions by the loss of CO from Ru(CO)X2, in the gas", "Ions by the loss of CO from RuFₙ(CO), in the gas", "Ions by the loss of CO from RuF2(CO)ₙ, in the gas"], "method": {"program": "PySCF 2.15.1, with density fitting. Our own code converges most of its orbitals, by direct minimisation, moves the atoms, and does some of its sums in a faster order.", "structures": "Relaxed in ωB97X-D3(BJ) and def2-TZVP (def2-SVP on C and H past 12 atoms), with core potentials beyond Kr, and with diffuse s and p functions for an anion. Differences of its forces gave the harmonic vibrations. Hirshfeld's charges and spins rest on spherical, spin-restricted Hartree–Fock atoms in their ground configurations, with fractional fillings.", "search": "A neutral's shapes, conformers and spins were searched with the learned potential OrbMol-v2, and then with DFT. Each ion was relaxed in its likely spins, first in def2-SVP, from the neutral's structure, from forms that the potential proposed and, with up to 8 atoms, from stretched and bent ones. It's the lowest form that any start reached, even if its bonds changed. Other isomers weren't searched for, and may lie lower.", "energies": "Differences of single points on those structures, with all electrons and scalar relativity (X2C), in x2c-TZVPPall with diffuse s, p and d functions (on H, x2c-TZVPall with a diffuse s). Each electronic state is the lowest found in ωB97X-D3(BJ), and the other methods start from it. Open shells are unrestricted, and so is a singlet where that was found to lower it. The main method is ωB97M-V, whose VV10 term is added after convergence, and B2GP-PLYP is a double hybrid. Each species has the spin that is lowest in ωB97M-V, unless all three other functionals put another lower. PBE0, and r²SCAN more so, tend to spread a hole or an extra electron too widely, which makes such ions too stable. An anion counts only if it holds its electron, in ωB97M-V and at its own structure, since the energy of one that doesn't depends on the basis.", "CCSD(T)": "On BHandHLYP's determinant of the same state, in x2c-QZVPPall with diffuse s to f functions (on H, x2c-TZVPPall with diffuse s and p). The empty orbitals are cut to the natural ones with fillings over about 10⁻⁴, and MP2 adds the rest. The valence is correlated, with the outer core of groups 1 to 12 and the filled d shell of groups 13 and 14. It isn't extrapolated to a complete basis.", "shared_terms": "Every method's value includes the same spin–orbit shift, from two-component X2C with Boettger's screening, in a split-valence basis, with 30% exact and 70% non-collinear Slater exchange, whose spin part is scaled where a transition metal's spin would otherwise change. In tests that scaling itself lowered a state by up to 0.14 eV (2% of an ionisation energy), and which states had it isn't recorded. The shift can also miss much of a degenerate level's lowering, which matters most in small radicals of heavy metals. Adiabatic values and thresholds are for 0 K, with the same unscaled zero-point energies. Vertical ones have none. An affinity is positive where the anion lies below the neutral.", "neutrals_whose_search_was_refined_in_PBE0-D3(BJ)_in_dft": ["RuF2", "CO"]}, "checks_against_measurements": ["On 24 measured vertical ionisation energies of transition metals' compounds (d⁰ and d¹⁰ halides and oxides, metallocenes and two carbonyls), ωB97M-V is off by a mean of 0.22 eV (2.3%), which passes the limit of 5% that was set beforehand, as do its trends. It had no case like this one, so this counts as unchecked.", "On 23 measured adiabatic ionisation energies of transition metals' compounds (small oxides, carbonyls, Cp compounds and three monofluorides), ωB97M-V is off by a mean of 0.22 eV (2.9%), which passes the limit of 5% that was set beforehand, as do its trends. It had no case like this one, so this counts as unchecked.", "On 36 measured adiabatic electron affinities of transition metals' compounds (mostly oxides and carbonyls, with only two halides), ωB97M-V is off by a mean of 0.20 eV (9.8%), which passes the limit of 12% that was set beforehand, as do its trends. It had no case like this one, so this counts as unchecked.", "On 14 measured vertical detachment energies (two thirds of them of metal halides' closed-shell anions), ωB97M-V is off by a mean of 0.13 eV (2.7%), but that is too few to judge. It gave no value for 1 more. Its mean signed error is -2.0%, and its largest is 0.22 eV. Its differences between related molecules are 17% off, and 5 of the 5 that are clearly not zero have the right sign. The other methods' mean errors are PBE0-D3(BJ) 11.1% on 14, r²SCAN-D4 15.0% on 14, B2GP-PLYP-D3(BJ) 5.4% on 14, CCSD(T) 1.2% on 14.", "On 16 measured thresholds of dissociative ionisation (of halomethanes, three hydrides and three carbonyls), ωB97M-V is off by a mean of 0.25 eV (2.1%), which passes the limit of 3% that was set beforehand, as do its trends. It had no case like this one, so this counts as unchecked.", "Vertical affinities and the other thresholds have no check of their own."], "check_of_the_search": "120 of these molecules, of up to 25 atoms, were drawn at random and calculated again from other starts, with twice the search. Of 63 main-group ones, 59 kept their ionisation energies and adiabatic affinity within 0.05 eV (about 0.5% of an ionisation energy), and in 1 a value changed by over 0.2 eV or only one search found the ion. Of 57 with a transition metal, 54 kept their ionisation energies and adiabatic affinity within 0.05 eV (about 0.5% of an ionisation energy), and in none a value changed by over 0.2 eV or only one search found the ion.", "check_in_a_second_code": "Psi4 1.11 repeated ωB97M-V's single points for 56 small molecules drawn at random, from its own first guess and with no search for the electronic state. Of 99 adiabatic ionisation energies and affinities, 88 agree within 0.02 eV (about 0.2% of an ionisation energy, or 1% of an affinity), and 9 differ by over 0.1 eV. In 8 of those Psi4's total energies are the higher, as they would be if it stopped in a higher state. The median difference is 0.3 meV. ", "doubts": ["Some of these results are doubtful; see the notes after them."], "ionisation": {"vertical_ionisation_energy": {"eV": {"ωB97M-V": 9.93, "PBE0-D3(BJ)": 9.86, "r²SCAN-D4": 9.65, "B2GP-PLYP-D3(BJ)": 9.9, "CCSD(T)": 9.91}, "agreement": "They agree on its sign, and span 0.28 eV (3% of ωB97M-V's).", "of_which_eV": {"spin–orbit": 0.01}}, "adiabatic_ionisation_energy": {"eV": {"ωB97M-V": 9.31, "PBE0-D3(BJ)": 9.35, "r²SCAN-D4": 9.33, "B2GP-PLYP-D3(BJ)": 9.37, "CCSD(T)": 9.38}, "agreement": "They agree on its sign, and span 0.07 eV (1% of ωB97M-V's).", "of_which_eV": {"zero-point": 0.02, "spin–orbit": 0.0}}, "the_ion's_relaxation_from_the_neutral's_structure_in_ωB97M-V_eV": -0.64, "the_orbital_that_is_emptied_in_ωB97M-V": {"percent_on": {"Ru 4d": 59, "F 2p": 27, "O 2p": 8}, "rms_radius_Å": 1.5, "without_that_electron_it_is_a": "quartet"}}, "attachment": {"vertical_electron_affinity": {"eV": {"ωB97M-V": 2.49, "PBE0-D3(BJ)": 2.45, "r²SCAN-D4": 2.49, "B2GP-PLYP-D3(BJ)": 2.75, "CCSD(T)": 2.67}, "agreement": "They agree on its sign, and span 0.30 eV (12% of ωB97M-V's).", "of_which_eV": {"spin–orbit": -0.01}}, "adiabatic_electron_affinity": {"eV": {"ωB97M-V": 2.68, "PBE0-D3(BJ)": 2.66, "r²SCAN-D4": 2.75, "B2GP-PLYP-D3(BJ)": 3.01, "CCSD(T)": 2.91}, "agreement": "They agree on its sign, and span 0.35 eV (13% of ωB97M-V's).", "of_which_eV": {"zero-point": 0.01, "spin–orbit": -0.01}}, "anion's_vertical_detachment_energy": {"eV": {"ωB97M-V": 2.95, "PBE0-D3(BJ)": 2.88, "r²SCAN-D4": 2.88, "B2GP-PLYP-D3(BJ)": 3.18, "CCSD(T)": 3.1}, "agreement": "They agree on its sign, and span 0.30 eV (10% of ωB97M-V's).", "of_which_eV": {"spin–orbit": -0.01}}, "the_ion's_relaxation_from_the_neutral's_structure_in_ωB97M-V_eV": -0.19, "the_extra_electron's_orbital_in_the_relaxed_anion_in_ωB97M-V": {"percent_on": {"Ru 4d": 76, "Ru 5s": 18}, "rms_radius_Å": 1.3, "without_that_electron_it_is_a": "triplet"}}, "breaking": {"a_threshold_is": "The least energy that an electron has to bring, for two parts at rest in their lowest forms. An ion can appear later than that, since no barrier or rate of breaking is calculated, and attachment happens only at the molecule's resonances, which aren't calculated either. A negative threshold means that the step gives out energy. To break a bond into neutrals or an ion pair, an electron usually has to excite the molecule first, which can take several eV more than the energy given. Only the breaks that are listed were calculated, and another, such as one within a ligand or the loss of H2 or HX, may need less.", "breaks": [{"parts": [{"species": "RuF(CO)", "name": "carbonylfluororuthenium", "spins": {"RuF(CO)": "quartet", "RuF(CO)⁺": "triplet", "RuF(CO)⁻": "triplet"}, "in_ωB97M-V_eV": {"adiabatic ionisation energy": 8.57, "adiabatic electron affinity": 2.18}}, {"species": "F", "name": "fluorine atom", "spins": {"F": "doublet", "F⁺": "triplet", "F⁻": "singlet"}, "in_ωB97M-V_eV": {"adiabatic ionisation energy": 17.43, "adiabatic electron affinity": 3.34}}], "thresholds": [{"bond dissociation energy at 0 K": "RuF2(CO) → RuF(CO) + F", "eV": {"ωB97M-V": 4.29, "PBE0-D3(BJ)": 4.18, "r²SCAN-D4": 4.46, "B2GP-PLYP-D3(BJ)": 4.13, "CCSD(T)": 4.21}, "agreement": "They agree on its sign, and span 0.33 eV (8% of ωB97M-V's).", "of_which_eV": {"zero-point": -0.07, "spin–orbit": -0.01}}, {"dissociative ionisation": "e⁻ + RuF2(CO) → RuF(CO)⁺ + F + 2 e⁻", "eV": {"ωB97M-V": 12.86, "PBE0-D3(BJ)": 12.95, "r²SCAN-D4": 13.25, "B2GP-PLYP-D3(BJ)": 12.99, "CCSD(T)": 13.05}, "agreement": "They agree on its sign, and span 0.39 eV (3% of ωB97M-V's).", "of_which_eV": {"zero-point": -0.04, "spin–orbit": -0.02}, "dissociation_energy_of_RuF2(CO)⁺_into_these_in_ωB97M-V_eV": 3.56}, {"dissociative ionisation": "e⁻ + RuF2(CO) → RuF(CO) + F⁺ + 2 e⁻", "eV": {"ωB97M-V": 21.72, "PBE0-D3(BJ)": 21.61, "r²SCAN-D4": 21.99, "B2GP-PLYP-D3(BJ)": 21.5, "CCSD(T)": 21.54}, "agreement": "They agree on its sign, and span 0.49 eV (2% of ωB97M-V's).", "of_which_eV": {"zero-point": -0.07, "spin–orbit": -0.01}, "dissociation_energy_of_RuF2(CO)⁺_into_these_in_ωB97M-V_eV": 12.41}, {"dissociative attachment": "e⁻ + RuF2(CO) → RuF(CO)⁻ + F", "eV": {"ωB97M-V": 2.11, "PBE0-D3(BJ)": 1.95, "r²SCAN-D4": 2.12, "B2GP-PLYP-D3(BJ)": 1.66, "CCSD(T)": 1.86}, "agreement": "They agree on its sign, and span 0.46 eV (22% of ωB97M-V's).", "of_which_eV": {"zero-point": -0.06, "spin–orbit": -0.02}, "dissociation_energy_of_RuF2(CO)⁻_into_these_in_ωB97M-V_eV": 4.8}, {"dissociative attachment": "e⁻ + RuF2(CO) → RuF(CO) + F⁻", "eV": {"ωB97M-V": 0.95, "PBE0-D3(BJ)": 0.96, "r²SCAN-D4": 1.17, "B2GP-PLYP-D3(BJ)": 0.78, "CCSD(T)": 0.87}, "agreement": "They agree on its sign, and span 0.39 eV (41% of ωB97M-V's).", "of_which_eV": {"zero-point": -0.07, "spin–orbit": -0.01}, "dissociation_energy_of_RuF2(CO)⁻_into_these_in_ωB97M-V_eV": 3.64}, {"ion pair": "e⁻ + RuF2(CO) → RuF(CO)⁺ + F⁻ + e⁻", "eV": {"ωB97M-V": 9.53, "PBE0-D3(BJ)": 9.73, "r²SCAN-D4": 9.97, "B2GP-PLYP-D3(BJ)": 9.64, "CCSD(T)": 9.71}, "agreement": "They agree on its sign, and span 0.44 eV (5% of ωB97M-V's).", "of_which_eV": {"zero-point": -0.04, "spin–orbit": -0.01}}]}, {"parts": [{"species": "RuF2", "name": "ruthenium difluoride", "spins": {"RuF2": "quintet", "RuF2⁺": "quartet", "RuF2⁻": "quartet"}, "in_ωB97M-V_eV": {"adiabatic ionisation energy": 10.29, "adiabatic electron affinity": 2.02}}, {"species": "CO", "name": "carbon monoxide", "spins": {"CO": "singlet", "CO⁺": "doublet"}, "in_ωB97M-V_eV": {"adiabatic ionisation energy": 14.21}, "notes": ["No form of CO⁻ was found that holds its electron and lies less than 1 eV above CO, in ωB97X-D3(BJ) and without zero-point energy."]}], "thresholds": [{"bond dissociation energy at 0 K": "RuF2(CO) → RuF2 + CO", "eV": {"ωB97M-V": 0.93, "PBE0-D3(BJ)": 1.21, "r²SCAN-D4": 1.48, "B2GP-PLYP-D3(BJ)": 1.05, "CCSD(T)": 0.93}, "agreement": "They agree on its sign, and span 0.55 eV (59% of ωB97M-V's).", "of_which_eV": {"zero-point": -0.08, "spin–orbit": -0.02}}, {"dissociative ionisation": "e⁻ + RuF2(CO) → RuF2⁺ + CO + 2 e⁻", "eV": {"ωB97M-V": 11.21, "PBE0-D3(BJ)": 11.52, "r²SCAN-D4": 11.7, "B2GP-PLYP-D3(BJ)": 11.45, "CCSD(T)": 11.42}, "agreement": "They agree on its sign, and span 0.49 eV (4% of ωB97M-V's).", "of_which_eV": {"zero-point": -0.06, "spin–orbit": -0.11}, "dissociation_energy_of_RuF2(CO)⁺_into_these_in_ωB97M-V_eV": 1.91}, {"dissociative ionisation": "e⁻ + RuF2(CO) → RuF2 + CO⁺ + 2 e⁻", "eV": {"ωB97M-V": 15.14, "PBE0-D3(BJ)": 15.19, "r²SCAN-D4": 15.32, "B2GP-PLYP-D3(BJ)": 15.08, "CCSD(T)": 14.93}, "agreement": "They agree on its sign, and span 0.39 eV (3% of ωB97M-V's).", "of_which_eV": {"zero-point": -0.08, "spin–orbit": -0.02}, "dissociation_energy_of_RuF2(CO)⁺_into_these_in_ωB97M-V_eV": 5.83}, {"dissociative attachment": "e⁻ + RuF2(CO) → RuF2⁻ + CO", "eV": {"ωB97M-V": -1.09, "PBE0-D3(BJ)": -0.61, "r²SCAN-D4": -0.4, "B2GP-PLYP-D3(BJ)": -0.94, "CCSD(T)": -1.08}, "agreement": "They agree on its sign, and span 0.69 eV (63% of ωB97M-V's).", "of_which_eV": {"zero-point": -0.1, "spin–orbit": -0.03}, "dissociation_energy_of_RuF2(CO)⁻_into_these_in_ωB97M-V_eV": 1.59}, {"ion pair": "e⁻ + RuF2(CO) → RuF2⁻ + CO⁺ + e⁻", "eV": {"ωB97M-V": 13.12, "PBE0-D3(BJ)": 13.36, "r²SCAN-D4": 13.44, "B2GP-PLYP-D3(BJ)": 13.08, "CCSD(T)": 12.92}, "agreement": "They agree on its sign, and span 0.52 eV (4% of ωB97M-V's).", "of_which_eV": {"zero-point": -0.09, "spin–orbit": -0.03}}]}], "notes": ["In ωB97M-V the lowest dissociative ionisation here is e⁻ + RuF2(CO) → RuF2⁺ + CO + 2 e⁻, at 11.21 eV. It's the lowest in the other methods too.", "In ωB97M-V the lowest dissociative attachment here is e⁻ + RuF2(CO) → RuF2⁻ + CO, at -1.09 eV. It's the lowest in the other methods too."]}, "structures": [{"species": "RuF2(CO)", "spin": "triplet", "⟨S²⟩_in_ωB97M-V": 2.01, "spins_relaxed": ["singlet", "triplet", "quintet"], "electronic_energies_of_other_low_spins_over_this_one_eV": {"singlet": {"ωB97M-V": 0.19, "PBE0-D3(BJ)": 0.25, "r²SCAN-D4": 0.17, "B2GP-PLYP-D3(BJ)": 0.28, "note": "This is a mixture of spins (⟨S²⟩ is 0.75 in ωB97M-V), so the pure singlet's gap may differ much."}}, "starts_relaxed": {"by the learned potential": 102, "by DFT": 16}, "in_ωB97X-D3(BJ)": {"parts": [{"part": "Ru", "count": 1, "Hirshfeld_charge_e": 0.68, "Hirshfeld_spin": 1.83}, {"part": "F", "count": 2, "distances_Å": {"Ru–F": 1.899}, "Hirshfeld_charge_e": -0.34, "Hirshfeld_spin": 0.1}, {"part": "CO", "count": 1, "distances_Å": {"Ru–C": 1.819}, "Hirshfeld_charge_e": 0.01, "Hirshfeld_spin": -0.02}], "angles_degrees": {"C–Ru–F": [98], "F–Ru–F": [164]}, "zero_point_energy_eV": 0.318, "harmonic_wavenumbers_cm⁻¹": "105 107 207 364 417 522 619 632 2163", "atoms_Å": "Ru 0.000 0.000 0.000; F 0.271 1.121 -1.509; F -0.759 -0.949 1.460; C 1.707 -0.604 0.170; O 2.774 -0.984 0.277"}}, {"species": "RuF2(CO)⁺", "spin": "quartet", "⟨S²⟩_in_ωB97M-V": 3.76, "spins_relaxed": ["doublet", "quartet", "sextet"], "starts_relaxed": {"by the learned potential": 54, "by DFT": 15}, "in_ωB97X-D3(BJ)": {"parts": [{"part": "Ru", "count": 1, "Hirshfeld_charge_e": 1.02, "Hirshfeld_spin": 2.42}, {"part": "F", "count": 2, "distances_Å": {"Ru–F": 1.804}, "Hirshfeld_charge_e": -0.17, "Hirshfeld_spin": 0.27}, {"part": "CO", "count": 1, "distances_Å": {"Ru–C": 2.009}, "Hirshfeld_charge_e": 0.32, "Hirshfeld_spin": 0.05}], "angles_degrees": {"C–Ru–F": [95], "F–Ru–F": [170]}, "zero_point_energy_eV": 0.335, "harmonic_wavenumbers_cm⁻¹": "100 154 169 343 374 399 737 776 2360", "atoms_Å": "Ru 0.000 0.000 0.000; F 0.265 0.873 -1.556; F -0.572 -0.767 1.529; C 1.890 -0.663 0.154; O 2.937 -1.029 0.236"}}, {"species": "RuF2(CO)⁻", "spin": "doublet", "⟨S²⟩_in_ωB97M-V": 0.76, "spins_relaxed": ["doublet", "quartet"], "starts_relaxed": {"by the learned potential": 22, "by DFT": 8}, "in_ωB97X-D3(BJ)": {"parts": [{"part": "Ru", "count": 1, "Hirshfeld_charge_e": 0.19, "Hirshfeld_spin": 0.96}, {"part": "F", "count": 2, "distances_Å": {"Ru–F": 1.956}, "Hirshfeld_charge_e": -0.43, "Hirshfeld_spin": 0.06}, {"part": "CO", "count": 1, "distances_Å": {"Ru–C": 1.748}, "Hirshfeld_charge_e": -0.33, "Hirshfeld_spin": -0.07}], "angles_degrees": {"C–Ru–F": [102], "F–Ru–F": [156]}, "zero_point_energy_eV": 0.311, "harmonic_wavenumbers_cm⁻¹": "104 146 178 463 490 504 545 627 1957", "atoms_Å": "Ru 0.000 0.000 0.000; F 0.119 1.319 -1.440; F -0.832 -0.934 1.505; C 1.538 -0.821 -0.133; O 2.568 -1.370 -0.222"}}], "notes_on_the_results": {"doubts": ["The quintet of RuF(CO)⁺ lies too close to its triplet to be sure of its spin."]}, "run_times": ["search over shapes, conformers and spins, with the learned potential OrbMol-v2, 2 runs (4 to 5 atoms): 19 to 44 s each on 4 vCPUs (AMD EPYC, Intel Xeon).", "ωB97X-D3(BJ) relaxations of a neutral species, with its vibrations, and its single points in four functionals and with spin–orbit coupling, and its ions at that structure, its Hartree–Fock orbitals and its dipole in small fields, in PySCF, 5 runs (1 to 5 atoms): 14 to 1,171 s each on 4 vCPUs (AMD EPYC, Intel Xeon).", "CCSD(T) in a quadruple-zeta basis, in PySCF, 12 runs (4 to 5 atoms): 218 to 1,388 s each on 16 vCPUs (AMD EPYC, Intel Xeon).", "search over the ions' shapes, conformers and spins, with the learned potential OrbMol-v2, 3 runs (3 to 5 atoms): 19 to 33 s each on 4 vCPUs (AMD EPYC).", "ωB97X-D3(BJ) relaxations of a cation, with its vibrations, and its single points in four functionals and with spin–orbit coupling, in PySCF, 5 runs (1 to 5 atoms): 10 to 644 s each on 4 vCPUs (AMD EPYC, Intel Xeon).", "ωB97X-D3(BJ) relaxations of an anion, with its vibrations, and its single points in four functionals and with spin–orbit coupling, in PySCF, 4 runs (1 to 5 atoms): 13 to 723 s each on 4 vCPUs (AMD EPYC, Intel Xeon).", "CCSD(T) in a quadruple-zeta basis, in PySCF, 5 runs (1 to 2 atoms): 7 to 11 s each on 4 vCPUs (AMD EPYC).", "CCSD(T) in a quadruple-zeta basis, in PySCF, 6 runs (3 atoms): 112 to 243 s each on 8 vCPUs (AMD EPYC, Intel Xeon).", "ωB97X-D3(BJ) relaxations of an anion, in PySCF (2 atoms): 14 s on 4 vCPUs (AMD EPYC)."]}